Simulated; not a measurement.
{"formula": "Mn(OH)2", "space_group": "P-3m1", "property": "lattice thermal conductivity", "of": {"temperature_K": 300}, "method": {"name": "harmonic phonons by finite displacements in r²SCAN+U+rVV10", "program": "Our DFT code for the forces and phonopy 4.13 for the interpolation, with our own scripts for the force constants and sums", "known_error": "In our tests of r²SCAN, 11 of 136 crystals with a measured structure had an imaginary mode, and in 7 crystals whose lowest mode was at 20i to 73i cm⁻¹, VASP's lay within 9 cm⁻¹ of it."}, "notes": ["The modes are counted in a larger cell than the crystal's primitive one, and each wave holds several of the crystal's own. So Γ, the zone's boundary and a wave that doubles the cell are here the larger cell's, and no frequency counts as the crystal's value at one of those.", "Wavevectors q are in the reciprocal axes of the conventional cell.", "The remaining notes are on the crystal's structure and ground state.", "In our tests on oxides of divalent Mn or Ni, the gap in r²SCAN with a U was mostly too narrow, by up to 1.8 eV.", "r²SCAN+U+rVV10 can choose the wrong magnetic order, or give one to a crystal that really has none."], "values": {"conductivity_W_per_m_K": null}, "structure": {"cell": {"a": 3.316, "c": 4.593}, "sites": [["Mn", "1a", 0, 0, 0], ["O", "2d", "1/3", "2/3", 0.2344], ["H", "2d", "1/3", "2/3", 0.4444]], "relaxed_in": "r²SCAN+U+rVV10 (U = 1.7 eV on Mn)", "starting_structure": "a calculated one from the Materials Project"}, "ground_state": {"method": "r²SCAN+U+rVV10", "program": "our DFT code", "energy_above_hull_meV_per_atom": 0, "magnetic_order": "antiferromagnetic"}, "notes_on_the_results": {"notes": ["No conductivity was calculated, since the Boltzmann equation needs every phonon to be real.", "There are imaginary modes at 1 of the 9 wavevectors that were calculated. The lowest calculated mode is 62i cm⁻¹ at q = (1/6, 1/6, 0). It has 56% of its kinetic energy on Mn and 36% on H. H moves furthest. So the crystal would distort at 0 K, unless zero-point motion prevents it. Heat can make such a structure stable, which harmonic phonons can't show."]}, "run_times": {"this_property": ["Our DFT code, r²SCAN+U+rVV10 single point, 89 runs (spin-polarised): from 9 s (20 atoms, 144 k-points) to 44 s (60 atoms, 48 k-points) on 16 vCPUs (AMD EPYC), summing to 32 min.", "Our DFT code, PBEsol+U single point (20 atoms, 60 k-points, spin-polarised): 8 s on 4 vCPUs (AMD EPYC).", "Our DFT code, PBEsol+U relaxation, 2 runs (20 atoms, spin-polarised): 7 s (60 k-points, 8 steps) and 13 s (240 k-points, 2 steps) on 16 vCPUs (AMD EPYC).", "Our DFT code, PBEsol+U single point with band energies, 2 runs (20 atoms, 240 k-points, spin-polarised): 5 s (bands at 30 k-points) and 18 s (bands at 122 k-points) on 16 vCPUs (AMD EPYC).", "Our DFT code, PBEsol+U DFPT permittivity and Born charges with their ground state (20 atoms, 90 k-points, further k-points of its own for the field's response, spin-polarised): 21 s on 16 vCPUs (AMD EPYC).", "phonopy, phonon spectrum and thermal properties from given force constants (10 atoms): 3 s on 4 vCPUs (AMD EPYC).", "phonopy, phonon density of states from given force constants (10 atoms): 2 s on 4 vCPUs (AMD EPYC).", "Together these used 8.9 vCPU-hours."]}}